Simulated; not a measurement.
{"formula": "Ta3W4Mo2", "space_group": "P-3m1", "property": "orbital make-up of the electronic states", "method": {"name": "r²SCAN, with Löwdin's projections of the states", "program": "our DFT code", "known_error": "In our tests on 61 crystals, our DFT code and VASP agreed within 0.05 eV on a centre and 1 point on a share nine times in ten, but another choice of orbitals often changes a share by 10 to 60% of itself, and typically moves a centre by 0.1 eV, or by 0.3 for an early metal's d and 0.7 for a metal's p."}, "notes": ["Our DFT code projects the states on free atoms' orbitals, made orthogonal by Löwdin's method, and our own script averages over energy, so counts and shares are approximate.", "A shell's centre is the mean energy of the middle 80% of its filled states, over all its element's atoms, and its marks are the means around their 10% and 90% points. Its count includes its share of the bonds, so a formally empty shell has one too.", "Energies are from the Fermi level, and states are counted down to −17 eV. A shell may have gaps between its marks, so its centre is a mean and needn't be a level. Weight in a distant band can pull a mark far out, and the centre too.", "Densities of states are of both spins, and are converged to about 5%, except beside narrow peaks and in dips. Those at the Fermi level are averaged over about 0.1 eV, so beside a steep edge they take in its tail.", "The rest of the states lies in shells that aren't named, such as most elements' outer s, or in no orbital, as between the atoms. Most metals' empty p shells aren't projected on, so their neighbours' counts and shares take in part of that weight.", "These states are calculated without spin–orbit coupling, which would split Ta 5d and W 5d."], "values": {"filled_shells": {"Ta 5d": {"electrons_per_atom": 4.0, "centre_eV": -2.26, "lower_mark_eV": -4.5, "upper_mark_eV": -0.6}, "W 5d": {"electrons_per_atom": 4.9, "centre_eV": -2.41, "lower_mark_eV": -4.5, "upper_mark_eV": -0.8}, "Mo 4d": {"electrons_per_atom": 5.2, "centre_eV": -2.57, "lower_mark_eV": -4.6, "upper_mark_eV": -0.9}}, "states_at_the_fermi_level_per_eV_per_atom": 0.4, "mean_states_per_eV_per_atom_in_ranges_from_the_fermi_level": {"−1.5 to 0 eV": 1.08, "−0.3 to 0 eV": 0.52, "0 to 0.3 eV": 0.36, "0 to 1.5 eV": 0.47}, "shares_at_the_fermi_level_percent": {"W 5d": 34, "Ta 5d": 27, "Mo 4d": 17, "the rest": 22}, "states_at_the_fermi_level_per_eV_per_atom_of_its_element": {"Ta 5d": 0.33, "W 5d": 0.3, "Mo 4d": 0.3}}, "structure": {"cell": {"a": 4.531, "c": 8.3}, "sites": [["Ta", "1a", 0, 0, 0], ["Ta", "2d", "1/3", "2/3", 0.4423], ["W", "2c", 0, 0, 0.3339], ["W", "2d", "1/3", "2/3", 0.1108], ["Mo", "2d", "1/3", "2/3", 0.7814]], "relaxed_in": "r²SCAN", "starting_structure": "a calculated one from the Alexandria database"}, "ground_state": {"method": "r²SCAN", "program": "our DFT code", "energy_above_hull_meV_per_atom": 70, "magnetic_order": "none"}, "notes_on_the_results": {"notes": ["Within 1.5 eV of the Fermi level the density of states, per eV and atom and averaged over about 0.1 eV, is highest (1.60) at −1.25 eV. It stays above half of that from −2.83 to −0.33 eV, which reaches beyond those 1.5 eV. Within 1.5 eV of the Fermi level it is lowest (0.33) at +0.70 eV."]}, "run_times": {"this_property": ["Our DFT code, r²SCAN single point with density of states (9 atoms, 405 k-points, 2,312-point k-mesh for the density of states): 17 s on 16 vCPUs (AMD EPYC)."]}}